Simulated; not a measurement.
{"formula": "Hf4InC2Te", "space_group": "P-6m2", "property": "Bader charges", "method": {"name": "r²SCAN, with Bader's analysis of the density", "program": "our DFT code", "known_error": "In our tests on over 100 crystals, our DFT code's and VASP's mean charges of an element differed by 0.01 e in the median, and by about 0.3 e at most, in perchlorates, where our DFT code's match a calculation with all the electrons."}, "notes": ["Sites are numbered by element in the order of the structure's list, and are given only where an element's atoms differ by 0.05 e or more.", "A Bader charge is not an oxidation state: in a salt it's usually smaller, and in an alloy it also counts how the atoms share the space.", "Our own script averages the atoms' charges, and gives any maximum of the density on a bond between two like atoms of a non-metal or metalloid to those atoms.", "Electrons between the atoms, as in an electride, count as an atom's unless the density has a maximum there.", "The values leave out spin–orbit coupling."], "values": {"mean_charges_e": {"Hf": 1.68, "In": -0.95, "C": -2.3, "Te": -1.15}, "charges_of_unlike_sites_e": {"Hf1": 1.71, "Hf2": 1.64}, "mean_basin_volumes_Å3": {"Hf": 13.8, "In": 28.9, "C": 14.9, "Te": 26.8}}, "structure": {"cell": {"a": 3.414, "c": 13.936}, "sites": [["Hf", "2g", 0, 0, 0.3458], ["Hf", "2h", "1/3", "2/3", 0.1752], ["In", "1a", 0, 0, 0], ["C", "2i", "2/3", "1/3", 0.2599], ["Te", "1d", "1/3", "2/3", 0.5]], "relaxed_in": "r²SCAN", "starting_structure": "a calculated one from the Open Quantum Materials Database"}, "ground_state": {"method": "r²SCAN", "program": "our DFT code", "energy_above_hull_meV_per_atom": 50, "magnetic_order": "none"}, "run_times": {"this_property": ["Our DFT code, r²SCAN single point with Bader charges (8 atoms, 900 k-points): 38 s on 4 vCPUs (AMD EPYC)."]}}